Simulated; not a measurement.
{"formula": "Ba2MgSn", "space_group": "Fm-3m", "property": "relaxed structure and formation energy", "method": {"name": "r²SCAN", "program": "dft", "known_error": "On alloys and other crystals with few anions or none in our tests, it missed measured formation enthalpies by 0.05 eV per atom and volumes by 1.5% on average. Its competing phases and elements may have used any of our builds. Put on one zero, their energies agreed within 0.13 meV per atom in nine of ten, but about one magnetic run in fifty ended in another state."}, "notes": ["A learned potential took the relaxation's first steps, and DFT finished it. No distortion of lower symmetry was looked for, except any that an order of spins or orbitals brings, so the crystal may be unstable against one.", "The values with spin–orbit coupling rest on a further run, with no atom moved. All the others leave it out.", "The hull is built from a list of measured and predicted phases of these elements, in the same method. Most of those were relaxed by a learned potential and then loosely by DFT, which in a few left the potential's cell as it was.", "The states at the Fermi level are averaged over about 0.1 eV.", "The formation energy is relative to bcc Ba, hcp Mg and grey Sn.", "Our list of phases has no other structure of this formula, so none was compared.", "r²SCAN puts grey tin, the reference for Sn, about 0.1 eV per atom too far below white tin, the metal (against the real difference in Mehl et al., arXiv:2010.07168). So a metal's formation energy can be about 0.1 eV too high for each Sn atom, as our fit to measured intermetallics also finds, with a wide scatter. That changes its energy above the hull only where elemental Sn is a competing phase."], "values": {"formation_energy_eV_per_atom": -0.462, "energy_above_hull_meV_per_atom": 126, "cohesive_energy_eV_per_atom": 2.72, "band_gap_eV": 0.0, "states_at_fermi_level_per_eV_per_atom": 0.18, "unenhanced_sommerfeld_coefficient_mJ_per_K2_per_mol_of_atoms": 0.43, "density_g_per_cm3": 4.44, "volume_Å3_per_atom": 39.02, "magnetic_order": "none", "formation_energy_with_spin_orbit_eV_per_atom": -0.464, "band_gap_with_spin_orbit_eV": 0.0, "states_at_fermi_level_with_spin_orbit_per_eV_per_atom": 0.18, "dimensions_of_bonding": 3, "is_polar": false, "nearest_neighbours_Å": {"Ba–Mg": 3.7, "Ba–Sn": 3.7}, "neighbours": {"Ba": "4 Sn at 3.70 Å, 4 Mg at 3.70 Å and 6 Ba at 4.27 Å", "Mg": "8 Ba at 3.70 Å [cube]", "Sn": "8 Ba at 3.70 Å [cube]"}, "lowest_mixture_of_other_formulas": [{"formula": "Ba2Sn", "space_group": "Pnma", "share_of_atoms": 0.671, "formation_energy_eV_per_atom": -0.769, "structure_is_from": "the Materials Project"}, {"formula": "Ba2Mg17", "space_group": "R-3m", "share_of_atoms": 0.25, "formation_energy_eV_per_atom": -0.068, "structure_is_from": "the Materials Project"}, {"formula": "BaMgSn", "space_group": "P4/nmm", "share_of_atoms": 0.079, "formation_energy_eV_per_atom": -0.699}], "energy_above_that_mixture_meV_per_atom": 126}, "structure": {"cell": {"a": 8.547}, "sites": [["Ba", "8c", 0.25, 0.25, 0.25], ["Mg", "4a", 0, 0, 0], ["Sn", "4b", 0.5, 0.5, 0.5]], "relaxed_in": "r²SCAN", "before_relaxation": {"source": "a calculated one from the Alexandria database", "space_group": "Fm-3m", "cell": {"a": 8.544}, "sites": [["Ba", "8c", 0.25, 0.25, 0.25], ["Mg", "4a", 0, 0, 0], ["Sn", "4b", 0.5, 0.5, 0.5]]}}, "notes_on_the_results": {"notes": ["No moments survive from a start with parallel spins.", "It has no gap, as the valence and conduction bands overlap, by at least 0.35 eV.", "With spin–orbit coupling it has no gap, as the valence and conduction bands overlap by at least 0.28 eV. Without it there is none, as they overlap by at least 0.35 eV. The two overlaps come from different k-points, so a change in them needn't all be the coupling's."]}, "run_times": {"relaxation_and_ground_state": ["The learned potential PET-MAD, first guess at the structure, which DFT may not use (4 atoms): 9 s on 4 vCPUs (AMD EPYC).", "r²SCAN single point, 3 runs (4 atoms): from 4 s (6×6×6 k-mesh, spin-polarised, light settings) to 8 s (4×4×4 k-mesh, spin-polarised) on 4 vCPUs (AMD EPYC), summing to 17 s.", "r²SCAN relaxation, 2 runs (4 atoms, 4 steps): 7 s (6×6×6 k-mesh) and 13 s (11×11×11 k-mesh) on 4 vCPUs (AMD EPYC).", "r²SCAN single point with band energies, 4 runs (4 atoms, 7×7×7 k-mesh): from 8 s (bands at 18 k-points) to 15 s (bands at 179 k-points) on 4 vCPUs, summing to 46 s.", "r²SCAN single point with density of states (4 atoms, 1,024 k-points): 14 s on 4 vCPUs (AMD EPYC).", "r²SCAN+SOC single point with density of states (4 atoms, 1,024 k-points): 12 s on 16 vCPUs (AMD EPYC).", "r²SCAN+SOC single point with band energies (4 atoms, 1,024 k-points, bands at 9 k-points): 9 s on 16 vCPUs (AMD EPYC).", "Together these used 13 vCPU-minutes."]}}